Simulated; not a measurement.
{"formula": "Sb16Te3", "space_group": "R-3m", "property": "electric field gradients and quadrupole couplings", "method": {"name": "r²SCAN+rVV10", "program": "dft", "known_error": "In our tests on 74 crystals, 83 quadrupole couplings of various elements lay typically 10% from the measured ones, and within 25% four times in five, though small ones can be far off."}, "notes": ["The gradients are for atoms at rest. Vzz is the tensor's principal value of largest size. A coupling is the size of eQVzz/h, for the isotope's tabulated quadrupole moment Q (Stone, IAEA, INDC(NDS)-0833, 2021). A site's number counts its element's sites in the structure's order.", "Spin–orbit coupling is left out, which can move the gradients at and beside Sb and Te. In our tests it moved some heavy elements' by next to nothing, and Bi's in Bi₂Se₃ by over half."], "caution": "Some of these results are doubtful; see the notes after them.", "values": {"sites": {"Sb1": {"Vzz_1e21_V_per_m2": -5.36, "asymmetry": 0.0, "Vzz_axis": "along c", "isotope": "121Sb", "quadrupole_coupling_size_MHz": 70.4, "highest_NQR_line_MHz": 21.1}, "Sb2": {"Vzz_1e21_V_per_m2": -6.1, "asymmetry": 0.0, "Vzz_axis": "along c", "isotope": "121Sb", "quadrupole_coupling_size_MHz": 80.1, "highest_NQR_line_MHz": 24.0}, "Sb3": {"Vzz_1e21_V_per_m2": -5.87, "asymmetry": 0.0, "Vzz_axis": "along c", "isotope": "121Sb", "quadrupole_coupling_size_MHz": 77.1, "highest_NQR_line_MHz": 23.1}, "Sb4": {"Vzz_1e21_V_per_m2": -5.87, "asymmetry": 0.0, "Vzz_axis": "along c", "isotope": "121Sb", "quadrupole_coupling_size_MHz": 77.1, "highest_NQR_line_MHz": 23.1}, "Sb5": {"Vzz_1e21_V_per_m2": -5.61, "asymmetry": 0.0, "Vzz_axis": "along c", "isotope": "121Sb", "quadrupole_coupling_size_MHz": 73.7, "highest_NQR_line_MHz": 22.1}, "Sb6": {"Vzz_1e21_V_per_m2": 1.03, "asymmetry": 0.0, "Vzz_axis": "along c", "isotope": "121Sb", "quadrupole_coupling_size_MHz": 13.5, "highest_NQR_line_MHz": 4.04}, "Sb7": {"Vzz_1e21_V_per_m2": -6.15, "asymmetry": 0.0, "Vzz_axis": "along c", "isotope": "121Sb", "quadrupole_coupling_size_MHz": 80.8, "highest_NQR_line_MHz": 24.2}, "Sb8": {"Vzz_1e21_V_per_m2": -5.92, "asymmetry": 0.0, "Vzz_axis": "along c", "isotope": "121Sb", "quadrupole_coupling_size_MHz": 77.7, "highest_NQR_line_MHz": 23.3}, "Te1": {"Vzz_1e21_V_per_m2": 9.35, "asymmetry": 0.0}, "Te2": {"Vzz_1e21_V_per_m2": null}}}, "structure": {"cell": {"a": 4.321, "c": 109.71}, "sites": [["Sb", "6c", 0, 0, 0.056], ["Sb", "6c", 0, 0, 0.1045], ["Sb", "6c", 0, 0, 0.1598], ["Sb", "6c", 0, 0, 0.2081], ["Sb", "6c", 0, 0, 0.2635], ["Sb", "6c", 0, 0, 0.3156], ["Sb", "6c", 0, 0, 0.4241], ["Sb", "6c", 0, 0, 0.4724], ["Te", "3a", 0, 0, 0], ["Te", "6c", 0, 0, 0.3665]], "relaxed_in": "r²SCAN+rVV10", "starting_structure": "a calculated one from the Materials Project"}, "ground_state": {"method": "r²SCAN+rVV10", "program": "dft", "energy_above_hull_meV_per_atom": 2, "magnetic_order": "none"}, "notes_on_the_results": {"notes": ["In 10²¹ V/m², Vzz comes out as −0.69 (asymmetry 0.00) at Te2. That isn't given as a value, since it changes much with the k-points.", "At Sb6, a coarser mesh of k-points changes the gradient by 23%.", "By Löwdin's projections, Sb2's p orbital along the axis of Vzz holds 1.12 electrons, and the two across it 1.03 each on average; Sb7's p orbital along the axis of Vzz holds 1.12 electrons, and the two across it 1.03 each on average; Sb8's p orbital along the axis of Vzz holds 1.12 electrons, and the two across it 1.03 each on average. These counts move charge from anions to cations, so they compare only between sites with like neighbours, and to about 0.03 electron. In our tests an imbalance of under 0.2 electron followed the gradient poorly.", "At Te1, a coarser mesh of k-points may change the gradient by up to a quarter, or by 0.04 × 10²¹ V/m² where it is small.", "The remaining notes are on the crystal's structure and ground state.", "The ground state's bands, in r²SCAN+rVV10, touch or overlap only slightly, and that functional can close a real gap."]}, "run_times": {"this_property": ["r²SCAN+rVV10 single point with electric field gradients, 2 runs (19 atoms): 30 s (169 k-points) and 41 s (484 k-points) on 16 vCPUs (AMD EPYC).", "r²SCAN+rVV10 single point (19 atoms, 169 k-points): 26 s on 16 vCPUs (AMD EPYC).", "Together these used 26 vCPU-minutes."]}}